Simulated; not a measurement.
{"material": "amorphous Al₀.₇Er₀.₃O₁.₅ on GaAs", "family": "amorphous insulators on silicon, germanium and other cubic channels", "design": {"channel": "GaAs", "host": "Al", "guest": "Er", "share": 0.3, "nitrogen": 0}, "what": "one periodic stack of amorphous Al₀.₇Er₀.₃O₁.₅ and GaAs(001), with two interfaces", "formula": "Al42Er18Ga48As40O102", "method": "A stack is periodic, with two abrupt interfaces on GaAs(001), and has no native oxide, interlayer, hydrogen or fixed charge. Both of the channel's faces end in Ga. The insulator has just enough extra anions to take the electrons of the faces' cut bonds. The insulator was melted and quenched between the faces by the learned potential PET-MAD, with every mass set to 25 u, under restraints that keep the channel whole, its back bonds free of anions, the anions apart and the film unpolarised. Then r²SCAN relaxed it for up to about eight steps at one k-point, with the channel's inner planes held, and lined up the two sides by the potentials at their atoms. The insulator's edges are medians over 6 cells of the glass alone, which PET-MAD quenched and r²SCAN relaxed. They are from PBE0 with 1/ε∞ of exact exchange, in one snapshot of PET-MAD's zero-point and 300 K vibrations. The channel's edges are HSE06's at r²SCAN's lattice, with the valence edge raised as spin–orbit coupling raises r²SCAN's. The code is our DFT code, but for the channel's lattice and spin–orbit shift and the glass's ε∞, which are VASP's.", "check_against_measurements": {"summary": "This method failed its check, against internal photoemission from one group on 12 channels and photoemission from seven groups on silicon. Between channels, a change in the insulator's conduction edge over the channel's valence edge was 0.68 eV off (root mean square), where 0.5 was allowed and predicting no change gives 0.70. A change of insulator was 0.69 eV off for electrons, against 0.64, and 0.87 for holes, against 0.92. Without silica, both were about twice as far off as predicting no change. Against internal photoemission, the conduction edges of insulators other than silica lay 0.5 eV too low on silicon, on average, and 0.5 eV too high on germanium. Barriers for holes were 0.7 eV too high on average, and Al₂O₃'s and HfO₂'s on silicon 0.9 to 2.3 eV too high. Nine of the alloy channels weren't compared, SiGe among them. The channel's gap, which the barrier for electrons subtracts, is unchecked, as are the density, the permittivity and the bonds.", "properties": {}}, "known_limit": "Where our DFT code holds a lanthanide's 4f shell in the core, it uses pslibrary's PAW files with an added f projector. That projector was set by agreement with VASP, so a repeat in VASP isn't wholly independent.", "caveats": ["The potential feels no long-range field, and it sets where the ions near the interface end up, and so the interface's dipole. Melting eight pairs again in r²SCAN moved their mean barriers by up to 0.7 eV, and the standard errors leave that out.", "A stack has a gap if r²SCAN gives it over 0.3 eV at its one k-point. The others are averaged in, and the mean is unsound if they are the majority.", "The learned potential treated Er as Y. DFT has Er with its 4f shell in the core, so the edges leave out any 4f levels.", "By our own rule, a cell is partly crystallised if its cations' strongest Bragg peak is over half a perfect crystal's. Glassy ones have 0.15 to 0.4 of it, and some lie between.", "The hybrid's gaps of these glasses can miss those of real films by about 2 eV either way. Silica's is 9.9 eV against a measured 8.9 (Afanas'ev and Stesmans, 2000)."], "against_photoemission": "This very pair wasn't compared. In the check's Al₂O₃ on GaAs, the insulator's conduction edge over the channel's valence edge is 0.12 eV below one group's measured value, and the barrier for holes is 1.19 eV above what follows from that group's gap of the insulator. This design may miss by another amount.", "this_stack": {"electron_barrier_ev": 2.082, "hole_barrier_ev": 3.309, "r2scan_gap_at_one_k_point_ev": 1.442}, "mean_of_all_stacks": {"electron_barrier_ev": 2.06, "hole_barrier_ev": 3.333, "percent_with_a_gap": 100.0}, "partly_crystallised": false, "strongest_bragg_peak_of_the_cations": 0.187, "mean_atom_of_the_channel_faces": {"bonds_to_insulator_anions": 2.0, "bonds_to_insulator_cations": 0.125, "bonds_along_the_face": 0.0, "share_with_under_four_bonds": 0.062}, "largest_force_left_ev_angstrom": 0.121, "quench_ps": 13.8, "structure_from_learned_potential": {"lattice_angstrom": [[11.336, 0.0, 0.0], [0.0, 11.336, 0.0], [0.0, 0.0, 32.408]], "sites_fractional": [["Ga", 0.0185, 0.9951, 0.4342], ["Ga", 0.2488, 0.2051, 0.4413], ["Ga", 0.0277, 0.5235, 0.4428], ["Ga", 0.261, 0.7216, 0.4381], ["Ga", 0.5043, 0.0141, 0.4307], ["Ga", 0.7122, 0.2328, 0.4408], ["Ga", 0.5248, 0.5252, 0.4317], ["Ga", 0.7437, 0.7393, 0.4644], ["As", 0.1295, 0.3661, 0.402], ["As", 0.3745, 0.1269, 0.3874], ["As", 0.1431, 0.8668, 0.3943], ["As", 0.3827, 0.6227, 0.3894], ["As", 0.6342, 0.3786, 0.3921], ["As", 0.8707, 0.1244, 0.3982], ["As", 0.6343, 0.8678, 0.3996], ["As", 0.8731, 0.635, 0.4038], ["Ga", 0.997, 0.2511, 0.3537], ["Ga", 0.2501, 0.9972, 0.3479], ["Ga", 0.0002, 0.749, 0.3533], ["Ga", 0.2455, 0.4914, 0.3514], ["Ga", 0.5029, 0.2565, 0.3483], ["Ga", 0.7492, 0.9976, 0.3526], ["Ga", 0.5091, 0.7603, 0.3502], ["Ga", 0.7625, 0.5084, 0.3518], ["As", 0.125, 0.125, 0.3061], ["As", 0.375, 0.375, 0.3061], ["As", 0.125, 0.625, 0.3061], ["As", 0.375, 0.875, 0.3061], ["As", 0.625, 0.125, 0.3061], ["As", 0.875, 0.375, 0.3061], ["As", 0.625, 0.625, 0.3061], ["As", 0.875, 0.875, 0.3061], ["Ga", 0.0, 0.0, 0.2624], ["Ga", 0.25, 0.25, 0.2624], ["Ga", 0.0, 0.5, 0.2624], ["Ga", 0.25, 0.75, 0.2624], ["Ga", 0.5, 0.0, 0.2624], ["Ga", 0.75, 0.25, 0.2624], ["Ga", 0.5, 0.5, 0.2624], ["Ga", 0.75, 0.75, 0.2624], ["As", 0.125, 0.375, 0.2186], ["As", 0.375, 0.125, 0.2186], ["As", 0.125, 0.875, 0.2186], ["As", 0.375, 0.625, 0.2186], ["As", 0.625, 0.375, 0.2186], ["As", 0.875, 0.125, 0.2186], ["As", 0.625, 0.875, 0.2186], ["As", 0.875, 0.625, 0.2186], ["Ga", 0.0, 0.25, 0.1749], ["Ga", 0.25, 0.0, 0.1749], ["Ga", 0.0, 0.75, 0.1749], ["Ga", 0.25, 0.5, 0.1749], ["Ga", 0.5, 0.25, 0.1749], ["Ga", 0.75, 0.0, 0.1749], ["Ga", 0.5, 0.75, 0.1749], ["Ga", 0.75, 0.5, 0.1749], ["As", 0.125, 0.125, 0.1312], ["As", 0.375, 0.375, 0.1312], ["As", 0.125, 0.625, 0.1312], ["As", 0.375, 0.875, 0.1312], ["As", 0.625, 0.125, 0.1312], ["As", 0.875, 0.375, 0.1312], ["As", 0.625, 0.625, 0.1312], ["As", 0.875, 0.875, 0.1312], ["Ga", 0.9956, 0.0044, 0.0874], ["Ga", 0.2459, 0.2562, 0.0887], ["Ga", 0.0004, 0.5022, 0.0905], ["Ga", 0.2528, 0.7497, 0.0887], ["Ga", 0.4987, 0.0008, 0.0875], ["Ga", 0.7528, 0.2514, 0.0867], ["Ga", 0.4994, 0.5072, 0.0861], ["Ga", 0.7458, 0.7552, 0.0862], ["As", 0.1345, 0.3943, 0.0474], ["As", 0.3687, 0.1298, 0.0446], ["As", 0.1238, 0.8742, 0.0483], ["As", 0.3817, 0.6416, 0.042], ["As", 0.6359, 0.3897, 0.0426], ["As", 0.8833, 0.1364, 0.0401], ["As", 0.622, 0.8847, 0.0395], ["As", 0.8829, 0.6279, 0.0463], ["Ga", 0.9978, 0.296, 0.0032], ["Ga", 0.2396, 0.9984, 0.0044], ["Ga", 0.035, 0.7209, 0.0051], ["Ga", 0.2605, 0.5138, 0.9996], ["Ga", 0.5289, 0.232, 0.0119], ["Ga", 0.7398, 0.0255, 0.9984], ["Ga", 0.4629, 0.7956, 0.9949], ["Ga", 0.7869, 0.4975, 0.9989], ["O", 0.7369, 0.0717, 0.5322], ["O", 0.8551, 0.5204, 0.8884], ["O", 0.4517, 0.695, 0.6402], ["O", 0.3464, 0.9046, 0.9756], ["O", 0.1662, 0.8745, 0.9079], ["O", 0.5126, 0.2788, 0.5383], ["Er", 0.4272, 0.3726, 0.9128], ["Al", 0.855, 0.3951, 0.5943], ["Er", 0.722, 0.146, 0.6767], ["O", 0.6226, 0.9427, 0.6654], ["O", 0.9648, 0.379, 0.6338], ["Al", 0.3043, 0.2464, 0.7812], ["O", 0.9497, 0.4407, 0.7644], ["O", 0.3185, 0.4607, 0.5386], ["O", 0.597, 0.1847, 0.626], ["O", 0.152, 0.6255, 0.9777], ["O", 0.8033, 0.6286, 0.5045], ["Er", 0.885, 0.017, 0.762], ["Al", 0.177, 0.8972, 0.7624], ["O", 0.1046, 0.3863, 0.6999], ["O", 0.0907, 0.6187, 0.8915], ["Al", 0.9915, 0.289, 0.6824], ["O", 0.6321, 0.3874, 0.9231], ["O", 0.1757, 0.3336, 0.79], ["O", 0.8617, 0.5512, 0.5806], ["Er", 0.7118, 0.7797, 0.9291], ["O", 0.324, 0.201, 0.9155], ["Al", 0.1499, 0.2574, 0.8452], ["O", 0.4079, 0.9776, 0.8927], ["O", 0.2608, 0.561, 0.7268], ["Al", 0.1788, 0.1845, 0.9331], ["O", 0.9644, 0.6514, 0.8159], ["O", 0.8295, 0.7845, 0.6289], ["O", 0.8455, 0.0509, 0.6312], ["Er", 0.5983, 0.1464, 0.7871], ["O", 0.4544, 0.2931, 0.7775], ["Er", 0.674, 0.2049, 0.9147], ["O", 0.6272, 0.1427, 0.9782], ["O", 0.7809, 0.1401, 0.8089], ["Al", 0.3229, 0.7741, 0.6207], ["Al", 0.465, 0.2617, 0.6631], ["Er", 0.6711, 0.4791, 0.5174], ["Er", 0.0971, 0.5795, 0.7661], ["O", 0.9973, 0.2518, 0.8253], ["O", 0.1372, 0.7604, 0.7418], ["O", 0.9023, 0.0068, 0.8629], ["O", 0.8338, 0.2967, 0.693], ["Al", 0.6259, 0.9401, 0.5351], ["O", 0.5181, 0.8243, 0.5298], ["Al", 0.4535, 0.6695, 0.8995], ["Er", 0.001, 0.9616, 0.9224], ["Al", 0.8096, 0.8864, 0.8491], ["O", 0.6857, 0.0298, 0.7391], ["O", 0.5885, 0.1374, 0.461], ["Al", 0.8085, 0.9215, 0.602], ["Al", 0.0957, 0.1039, 0.5135], ["O", 0.2343, 0.7639, 0.6636], ["O", 0.1481, 0.6237, 0.4601], ["O", 0.8471, 0.2361, 0.8922], ["O", 0.0918, 0.1689, 0.8886], ["Er", 0.5043, 0.0135, 0.6153], ["O", 0.7405, 0.598, 0.9578], ["O", 0.3801, 0.3619, 0.6979], ["O", 0.1351, 0.2448, 0.5283], ["O", 0.1434, 0.0608, 0.9642], ["O", 0.8662, 0.7744, 0.8828], ["O", 0.7249, 0.8752, 0.497], ["Al", 0.2177, 0.5421, 0.8662], ["O", 0.3016, 0.8453, 0.7866], ["Er", 0.637, 0.744, 0.649], ["O", 0.9278, 0.666, 0.7312], ["O", 0.4543, 0.6656, 0.775], ["O", 0.3937, 0.1227, 0.6629], ["Al", 0.8537, 0.9673, 0.5082], ["Al", 0.3173, 0.8799, 0.9211], ["O", 0.5232, 0.2159, 0.876], ["Al", 0.9424, 0.6416, 0.8688], ["O", 0.5959, 0.6461, 0.4685], ["O", 0.0134, 0.6161, 0.645], ["Er", 0.9795, 0.3706, 0.908], ["O", 0.2877, 0.6935, 0.5764], ["O", 0.8003, 0.9553, 0.952], ["O", 0.1426, 0.9685, 0.5389], ["O", 0.3109, 0.7212, 0.9222], ["O", 0.4418, 0.7694, 0.8546], ["O", 0.0358, 0.7192, 0.5485], ["O", 0.9594, 0.9633, 0.7011], ["O", 0.5212, 0.7713, 0.9425], ["Er", 0.3953, 0.5311, 0.5979], ["O", 0.6593, 0.9045, 0.5885], ["Al", 0.148, 0.7205, 0.9295], ["Al", 0.9887, 0.0251, 0.6508], ["Al", 0.1114, 0.095, 0.7243], ["O", 0.0771, 0.0075, 0.7747], ["O", 0.5933, 0.4925, 0.733], ["Al", 0.0497, 0.3649, 0.5379], ["O", 0.9406, 0.1072, 0.5083], ["O", 0.1402, 0.0929, 0.4608], ["O", 0.2053, 0.9663, 0.7107], ["O", 0.2374, 0.4861, 0.6402], ["O", 0.4414, 0.9507, 0.7248], ["O", 0.2637, 0.1565, 0.7393], ["Al", 0.5115, 0.9109, 0.8562], ["Er", 0.3373, 0.7363, 0.719], ["O", 0.7326, 0.625, 0.775], ["O", 0.7578, 0.3028, 0.4904], ["O", 0.0655, 0.15, 0.6693], ["O", 0.0116, 0.7846, 0.9539], ["Al", 0.5012, 0.3701, 0.7324], ["O", 0.3615, 0.4209, 0.9712], ["Al", 0.4042, 0.3657, 0.5105], ["O", 0.8315, 0.8541, 0.7962], ["O", 0.5356, 0.5826, 0.5496], ["Al", 0.4944, 0.6859, 0.5101], ["O", 0.2907, 0.1858, 0.8328], ["O", 0.8867, 0.3882, 0.9741], ["Er", 0.8061, 0.4962, 0.721], ["O", 0.5744, 0.252, 0.7062], ["O", 0.9976, 0.1967, 0.7402], ["Al", 0.0865, 0.4868, 0.6266], ["O", 0.6002, 0.7615, 0.7181], ["O", 0.1574, 0.3976, 0.8721], ["Er", 0.3431, 0.9052, 0.5307], ["Al", 0.8684, 0.6344, 0.628], ["Al", 0.2472, 0.4438, 0.6922], ["O", 0.0941, 0.4754, 0.5727], ["O", 0.4083, 0.0083, 0.4775], ["Al", 0.8256, 0.2008, 0.5244], ["Al", 0.5919, 0.6381, 0.7545], ["Al", 0.4787, 0.1414, 0.5023], ["O", 0.2351, 0.6195, 0.82], ["O", 0.7053, 0.3738, 0.5813], ["O", 0.4956, 0.0342, 0.824], ["O", 0.0953, 0.2963, 0.9573], ["O", 0.3682, 0.5352, 0.8843], ["O", 0.0066, 0.4909, 0.5031], ["Al", 0.3379, 0.0508, 0.7064], ["O", 0.5032, 0.4427, 0.4796], ["O", 0.7555, 0.5833, 0.6606], ["Al", 0.0235, 0.3117, 0.7747], ["O", 0.8981, 0.9134, 0.558], ["O", 0.9105, 0.3055, 0.5546], ["O", 0.663, 0.8946, 0.8698], ["Al", 0.5889, 0.9199, 0.7173], ["O", 0.3526, 0.9123, 0.6005], ["Al", 0.3548, 0.7198, 0.8117], ["Al", 0.396, 0.1251, 0.8696], ["Al", 0.8621, 0.7059, 0.779], ["Er", 0.0492, 0.7826, 0.6808], ["Er", 0.1938, 0.6048, 0.5271], ["Al", 0.5755, 0.2947, 0.5881], ["Al", 0.0452, 0.8715, 0.5669], ["Al", 0.8906, 0.1579, 0.8478], ["O", 0.6052, 0.6217, 0.892], ["O", 0.9418, 0.9012, 0.4701], ["O", 0.5011, 0.0455, 0.5465], ["O", 0.3545, 0.2381, 0.485], ["O", 0.05, 0.9077, 0.6216], ["O", 0.4717, 0.3643, 0.6208], ["Al", 0.7068, 0.52, 0.9107], ["O", 0.3422, 0.7221, 0.4917], ["Al", 0.9308, 0.61, 0.5342]]}, "structure_after_r2scan": {"lattice_angstrom": [[11.336, 0.0, 0.0], [0.0, 11.336, 0.0], [0.0, 0.0, 32.408]], "sites_fractional": [["Ga", 0.0068, 0.987, 0.4324], ["Ga", 0.2379, 0.1943, 0.4398], ["Ga", 0.02, 0.5122, 0.4429], ["Ga", 0.2502, 0.7119, 0.4383], ["Ga", 0.4934, 0.0033, 0.4289], ["Ga", 0.699, 0.224, 0.4392], ["Ga", 0.5162, 0.5145, 0.43], ["Ga", 0.7326, 0.7243, 0.4625], ["As", 0.1244, 0.3593, 0.4013], ["As", 0.3683, 0.1221, 0.386], ["As", 0.1379, 0.8607, 0.3941], ["As", 0.3754, 0.6176, 0.3889], ["As", 0.6302, 0.374, 0.3905], ["As", 0.8634, 0.1202, 0.3974], ["As", 0.6284, 0.8612, 0.3987], ["As", 0.8693, 0.6275, 0.4032], ["Ga", 0.9926, 0.2467, 0.3534], ["Ga", 0.2448, 0.9917, 0.3477], ["Ga", 0.9963, 0.7445, 0.3532], ["Ga", 0.241, 0.4871, 0.3513], ["Ga", 0.4987, 0.2523, 0.3482], ["Ga", 0.7442, 0.9929, 0.3522], ["Ga", 0.5038, 0.7547, 0.3501], ["Ga", 0.76, 0.5053, 0.3514], ["As", 0.125, 0.125, 0.3061], ["As", 0.375, 0.375, 0.3061], ["As", 0.125, 0.625, 0.3061], ["As", 0.375, 0.875, 0.3061], ["As", 0.625, 0.125, 0.3061], ["As", 0.875, 0.375, 0.3061], ["As", 0.625, 0.625, 0.3061], ["As", 0.875, 0.875, 0.3061], ["Ga", 0.0, 0.0, 0.2624], ["Ga", 0.25, 0.25, 0.2624], ["Ga", 0.0, 0.5, 0.2624], ["Ga", 0.25, 0.75, 0.2624], ["Ga", 0.5, 0.0, 0.2624], ["Ga", 0.75, 0.25, 0.2624], ["Ga", 0.5, 0.5, 0.2624], ["Ga", 0.75, 0.75, 0.2624], ["As", 0.125, 0.375, 0.2186], ["As", 0.375, 0.125, 0.2186], ["As", 0.125, 0.875, 0.2186], ["As", 0.375, 0.625, 0.2186], ["As", 0.625, 0.375, 0.2186], ["As", 0.875, 0.125, 0.2186], ["As", 0.625, 0.875, 0.2186], ["As", 0.875, 0.625, 0.2186], ["Ga", 0.0, 0.25, 0.1749], ["Ga", 0.25, 0.0, 0.1749], ["Ga", 0.0, 0.75, 0.1749], ["Ga", 0.25, 0.5, 0.1749], ["Ga", 0.5, 0.25, 0.1749], ["Ga", 0.75, 0.0, 0.1749], ["Ga", 0.5, 0.75, 0.1749], ["Ga", 0.75, 0.5, 0.1749], ["As", 0.125, 0.125, 0.1312], ["As", 0.375, 0.375, 0.1312], ["As", 0.125, 0.625, 0.1312], ["As", 0.375, 0.875, 0.1312], ["As", 0.625, 0.125, 0.1312], ["As", 0.875, 0.375, 0.1312], ["As", 0.625, 0.625, 0.1312], ["As", 0.875, 0.875, 0.1312], ["Ga", 0.9959, 0.0035, 0.0868], ["Ga", 0.2469, 0.2543, 0.0877], ["Ga", 0.0005, 0.5017, 0.0896], ["Ga", 0.253, 0.7487, 0.0881], ["Ga", 0.4986, 0.999, 0.0867], ["Ga", 0.7527, 0.2499, 0.0862], ["Ga", 0.499, 0.5058, 0.0855], ["Ga", 0.7453, 0.7535, 0.0855], ["As", 0.1305, 0.3899, 0.0455], ["As", 0.3653, 0.1235, 0.0424], ["As", 0.1204, 0.8689, 0.0468], ["As", 0.3783, 0.6378, 0.0403], ["As", 0.6336, 0.3854, 0.0413], ["As", 0.8796, 0.1313, 0.0385], ["As", 0.6172, 0.878, 0.0376], ["As", 0.8788, 0.6236, 0.0443], ["Ga", 0.9891, 0.2933, 0.0017], ["Ga", 0.2356, 0.9897, 0.0016], ["Ga", 0.0292, 0.7179, 0.0027], ["Ga", 0.2532, 0.5115, 0.9978], ["Ga", 0.5314, 0.2219, 0.0116], ["Ga", 0.738, 0.0148, 0.9962], ["Ga", 0.4571, 0.7892, 0.9913], ["Ga", 0.7816, 0.4918, 0.9962], ["O", 0.7247, 0.058, 0.5269], ["O", 0.8446, 0.4997, 0.8861], ["O", 0.4449, 0.6741, 0.6355], ["O", 0.3408, 0.8984, 0.971], ["O", 0.1571, 0.8665, 0.9048], ["O", 0.4999, 0.2625, 0.5356], ["Er", 0.4215, 0.3667, 0.9125], ["Al", 0.838, 0.3776, 0.5911], ["Er", 0.7081, 0.1251, 0.6735], ["O", 0.6076, 0.9166, 0.6615], ["O", 0.9377, 0.3572, 0.6315], ["Al", 0.2963, 0.2223, 0.7801], ["O", 0.9506, 0.4228, 0.7574], ["O", 0.3075, 0.4477, 0.5356], ["O", 0.5858, 0.1644, 0.6226], ["O", 0.1449, 0.6227, 0.9755], ["O", 0.7924, 0.6091, 0.5012], ["Er", 0.8696, 0.9896, 0.7577], ["Al", 0.1607, 0.8803, 0.7594], ["O", 0.0965, 0.3702, 0.6823], ["O", 0.08, 0.6095, 0.8888], ["Al", 0.9749, 0.266, 0.6792], ["O", 0.6219, 0.3733, 0.921], ["O", 0.1668, 0.309, 0.7882], ["O", 0.847, 0.5335, 0.5778], ["Er", 0.7024, 0.7708, 0.9269], ["O", 0.3116, 0.1974, 0.9163], ["Al", 0.137, 0.2423, 0.8433], ["O", 0.3964, 0.9662, 0.8858], ["O", 0.2399, 0.5426, 0.7241], ["Al", 0.1655, 0.1769, 0.9326], ["O", 0.9506, 0.6296, 0.8137], ["O", 0.812, 0.7607, 0.6243], ["O", 0.8305, 0.0282, 0.6293], ["Er", 0.5939, 0.1239, 0.7813], ["O", 0.4455, 0.2682, 0.7749], ["Er", 0.6619, 0.1935, 0.9133], ["O", 0.626, 0.1344, 0.9764], ["O", 0.7749, 0.1146, 0.8034], ["Al", 0.3149, 0.7543, 0.6183], ["Al", 0.4524, 0.2412, 0.6598], ["Er", 0.6592, 0.4649, 0.5155], ["Er", 0.0836, 0.5684, 0.7644], ["O", 0.9845, 0.2315, 0.8227], ["O", 0.1225, 0.7436, 0.7382], ["O", 0.8948, 0.9862, 0.861], ["O", 0.8181, 0.2698, 0.6922], ["Al", 0.6144, 0.9267, 0.5319], ["O", 0.5071, 0.8116, 0.5256], ["Al", 0.4424, 0.6557, 0.8964], ["Er", 0.9946, 0.9536, 0.9209], ["Al", 0.7994, 0.8676, 0.8472], ["O", 0.6744, 0.0087, 0.7333], ["O", 0.5751, 0.1279, 0.458], ["Al", 0.7953, 0.9003, 0.5993], ["Al", 0.0855, 0.0884, 0.5116], ["O", 0.225, 0.7468, 0.6613], ["O", 0.1387, 0.6126, 0.4596], ["O", 0.8321, 0.2159, 0.8883], ["O", 0.0816, 0.1565, 0.8875], ["Er", 0.4946, 0.9926, 0.6127], ["O", 0.7318, 0.59, 0.9547], ["O", 0.3696, 0.3436, 0.6949], ["O", 0.1248, 0.2289, 0.5265], ["O", 0.1331, 0.0509, 0.9624], ["O", 0.8494, 0.7519, 0.8801], ["O", 0.715, 0.8591, 0.4947], ["Al", 0.2028, 0.527, 0.864], ["O", 0.2857, 0.8241, 0.7827], ["Er", 0.626, 0.7209, 0.6479], ["O", 0.9152, 0.6462, 0.7294], ["O", 0.4401, 0.6468, 0.7708], ["O", 0.3821, 0.1014, 0.6597], ["Al", 0.8426, 0.9528, 0.5054], ["Al", 0.309, 0.8687, 0.9169], ["O", 0.5116, 0.1958, 0.8753], ["Al", 0.9304, 0.6228, 0.8671], ["O", 0.5841, 0.634, 0.4661], ["O", 0.0004, 0.594, 0.6439], ["Er", 0.9628, 0.3495, 0.9053], ["O", 0.2788, 0.6756, 0.5736], ["O", 0.794, 0.9423, 0.9492], ["O", 0.1311, 0.9508, 0.536], ["O", 0.3008, 0.7107, 0.9184], ["O", 0.432, 0.7531, 0.8508], ["O", 0.0231, 0.7026, 0.546], ["O", 0.9402, 0.9324, 0.6981], ["O", 0.5127, 0.7617, 0.9387], ["Er", 0.3853, 0.5144, 0.5951], ["O", 0.6475, 0.8918, 0.5845], ["Al", 0.1375, 0.7125, 0.9265], ["Al", 0.9725, 0.9997, 0.6494], ["Al", 0.1021, 0.0795, 0.7217], ["O", 0.0597, 0.9909, 0.7705], ["O", 0.5831, 0.4694, 0.7301], ["Al", 0.0406, 0.3482, 0.5383], ["O", 0.9302, 0.0926, 0.5048], ["O", 0.1293, 0.0823, 0.4583], ["O", 0.1902, 0.9486, 0.7078], ["O", 0.2355, 0.482, 0.6365], ["O", 0.4246, 0.9176, 0.7179], ["O", 0.2566, 0.1342, 0.7374], ["Al", 0.505, 0.8947, 0.8511], ["Er", 0.3183, 0.7203, 0.7178], ["O", 0.7204, 0.6006, 0.7719], ["O", 0.7466, 0.2925, 0.4881], ["O", 0.0491, 0.1248, 0.6666], ["O", 0.0026, 0.7792, 0.951], ["Al", 0.4904, 0.347, 0.7299], ["O", 0.3525, 0.4217, 0.9676], ["Al", 0.3945, 0.3528, 0.5081], ["O", 0.8196, 0.8339, 0.7938], ["O", 0.5243, 0.5663, 0.5464], ["Al", 0.4821, 0.6717, 0.5083], ["O", 0.2801, 0.1675, 0.8327], ["O", 0.877, 0.3797, 0.9707], ["Er", 0.7954, 0.4791, 0.7184], ["O", 0.5611, 0.2288, 0.7028], ["O", 0.9952, 0.1879, 0.7353], ["Al", 0.0761, 0.4571, 0.6299], ["O", 0.5943, 0.7384, 0.7154], ["O", 0.1353, 0.3852, 0.8685], ["Er", 0.3341, 0.89, 0.529], ["Al", 0.8565, 0.6121, 0.626], ["Al", 0.2412, 0.4306, 0.6874], ["O", 0.083, 0.4541, 0.5743], ["O", 0.3959, 0.9948, 0.4752], ["Al", 0.8146, 0.1867, 0.5209], ["Al", 0.5791, 0.6155, 0.7514], ["Al", 0.4662, 0.128, 0.5005], ["O", 0.2225, 0.6017, 0.8169], ["O", 0.6892, 0.3586, 0.5768], ["O", 0.5077, 0.9952, 0.8113], ["O", 0.0821, 0.2895, 0.9547], ["O", 0.3541, 0.519, 0.8817], ["O", 0.0004, 0.4766, 0.5027], ["Al", 0.3262, 0.0274, 0.703], ["O", 0.4964, 0.4259, 0.4767], ["O", 0.7445, 0.5625, 0.6595], ["Al", 0.0142, 0.2932, 0.7732], ["O", 0.8866, 0.8989, 0.5552], ["O", 0.8978, 0.2898, 0.5515], ["O", 0.6536, 0.8763, 0.8686], ["Al", 0.5756, 0.896, 0.7137], ["O", 0.3447, 0.8923, 0.5973], ["Al", 0.3432, 0.7017, 0.8087], ["Al", 0.377, 0.1199, 0.8734], ["Al", 0.8478, 0.6845, 0.7771], ["Er", 0.0393, 0.7591, 0.6773], ["Er", 0.1804, 0.5874, 0.5274], ["Al", 0.5625, 0.276, 0.5854], ["Al", 0.0329, 0.8543, 0.5644], ["Al", 0.8773, 0.1353, 0.8443], ["O", 0.5907, 0.6025, 0.8897], ["O", 0.929, 0.8883, 0.4662], ["O", 0.4878, 0.0306, 0.5444], ["O", 0.3439, 0.226, 0.4824], ["O", 0.0348, 0.8843, 0.6194], ["O", 0.4578, 0.3443, 0.6175], ["Al", 0.6966, 0.5071, 0.9089], ["O", 0.3295, 0.7094, 0.4908], ["Al", 0.9178, 0.5933, 0.5323]]}, "definitions": "The barrier for holes is the channel's valence edge less the insulator's, and that for electrons is the insulator's conduction edge less the channel's. By our own rule, the glass's valence edge passes over one filled level for every 20 anions, which in oxides usually puts it 0.2 to 0.7 eV under the highest, and with nitrogen can put it further. Its conduction edge passes over up to as many empty levels that are spread over fewer than ten atoms.", "run_times": ["r²SCAN and HSE06 on the channel's crystal in our DFT code (8 atoms): 46 s on 16 vCPUs (Intel Xeon).", "melt, quench and vibrations of the glass with PET-MAD, 6 runs (115 atoms): 2,223 to 2,359 s each on 4 vCPUs (AMD EPYC).", "r²SCAN relaxation of the glass in our DFT code, 6 runs (115 atoms): 125 to 364 s each on 16 vCPUs (AMD EPYC, Intel Xeon).", "levels of the glass in our DFT code, once with HSE06 and twice with dielectric-dependent PBE0, 6 runs (115 atoms): 325 to 509 s each on 16 vCPUs (AMD EPYC, Intel Xeon).", "melt and quench of the insulator on the channel with PET-MAD, 10 runs (250 atoms): 1,013 to 1,496 s each on 16 vCPUs (AMD EPYC, Intel Xeon).", "r²SCAN relaxation of the stack in our DFT code, 10 runs (250 atoms): 264 to 833 s each on 16 vCPUs (AMD EPYC, Intel Xeon)."]}